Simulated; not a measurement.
{"series": "The ions of YCp₃₋ₙHₙ, in the gas", "what_changes": "the number of Cp ligands that H replaces, n", "about": "These values are gathered from the members' own records, and the series may have further members that aren't given here. A pair of members is compared in the methods that have both. The methods disagree on it if two put it in opposite orders, each by more than any stated margin, and it's otherwise too close to tell if one is within that margin. Signs are counted likewise. A percentage is null where the mean size is within the margin. Agreement between methods doesn't show that they're right.", "quantities": [{"quantity": "the vertical ionisation energy, in eV", "methods_and_checks": ["Single points in PySCF, in a triple-zeta basis with diffuse functions (quadruple zeta for CCSD(T)), on ωB97X-D3(BJ) structures, with a shared spin–orbit shift and, unless the value is vertical, zero-point energy. A member may never have been made. The check that follows covers only the members that are marked as within it. On 24 measured vertical ionisation energies of transition metals' compounds (d⁰ and d¹⁰ halides and oxides, metallocenes and two carbonyls), ωB97M-V is off by a mean of 0.22 eV (2.3%), which passes the limit of 5% that was set beforehand, as do its trends."], "members": [{"member": "YCp3", "ωB97M-V": 7.3, "PBE0-D3(BJ)": 6.92, "r²SCAN-D4": 6.78, "B2GP-PLYP-D3(BJ)": 7.02}, {"member": "YCp2H", "ωB97M-V": 8.48, "PBE0-D3(BJ)": 8.13, "r²SCAN-D4": 7.97, "B2GP-PLYP-D3(BJ)": 8.23}, {"member": "YH3", "ωB97M-V": 9.6, "PBE0-D3(BJ)": 9.22, "r²SCAN-D4": 9.03, "B2GP-PLYP-D3(BJ)": 9.44, "CCSD(T)": 9.58}], "agreement": {"margin": 0.05, "all methods": {"on_each_member's_sign": {"agree": 3, "disagree": 0}, "on_each_pair's_order": {"agree": 3, "disagree": 0}}, "PBE0-D3(BJ) against ωB97M-V": {"on_each_member's_sign": {"agree": 3, "disagree": 0}, "on_each_pair's_order": {"agree": 3, "disagree": 0}, "mean_difference": -0.37, "mean_absolute_difference_as_percent_of_the_mean_size": 4.4, "mean_absolute_difference_in_changes_between_members_as_percent_of_their_mean_size": 1.3}, "r²SCAN-D4 against ωB97M-V": {"on_each_member's_sign": {"agree": 3, "disagree": 0}, "on_each_pair's_order": {"agree": 3, "disagree": 0}, "mean_difference": -0.533, "mean_absolute_difference_as_percent_of_the_mean_size": 6.3, "mean_absolute_difference_in_changes_between_members_as_percent_of_their_mean_size": 2.6}, "B2GP-PLYP-D3(BJ) against ωB97M-V": {"on_each_member's_sign": {"agree": 3, "disagree": 0}, "on_each_pair's_order": {"agree": 3, "disagree": 0}, "mean_difference": -0.23, "mean_absolute_difference_as_percent_of_the_mean_size": 2.7, "mean_absolute_difference_in_changes_between_members_as_percent_of_their_mean_size": 5.2}}}, {"quantity": "the adiabatic ionisation energy, in eV", "methods_and_checks": ["Single points in PySCF, in a triple-zeta basis with diffuse functions (quadruple zeta for CCSD(T)), on ωB97X-D3(BJ) structures, with a shared spin–orbit shift and, unless the value is vertical, zero-point energy. A member may never have been made. Each ion has the lowest form that any start reached. Other isomers weren't searched for, and may lie lower. The check that follows covers only the members that are marked as within it. On 23 measured adiabatic ionisation energies of transition metals' compounds (small oxides, carbonyls, Cp compounds and three monofluorides), ωB97M-V is off by a mean of 0.22 eV (2.9%), which passes the limit of 5% that was set beforehand, as do its trends."], "members": [{"member": "YCp3", "ωB97M-V": 7.17, "PBE0-D3(BJ)": 6.82, "r²SCAN-D4": 6.69, "B2GP-PLYP-D3(BJ)": 6.92}, {"member": "YCp2H", "note": "YCp2H⁺ has 1 new C–H contact at a bonding distance (1.13 Å). So this value isn't comparable with an intact ion's.", "ωB97M-V": 7.07, "PBE0-D3(BJ)": 6.78, "r²SCAN-D4": 6.8, "B2GP-PLYP-D3(BJ)": 7.04}, {"member": "YH3", "note": "YH3⁺ has 1 new H–H contact at a bonding distance (0.78 Å). So this value isn't comparable with an intact ion's.", "ωB97M-V": 7.47, "PBE0-D3(BJ)": 7.31, "r²SCAN-D4": 7.27, "B2GP-PLYP-D3(BJ)": 7.4, "CCSD(T)": 7.56}], "agreement": {"margin": 0.05, "all methods": {"on_each_member's_sign": {"agree": 3, "disagree": 0}, "on_each_pair's_order": {"agree": 2, "disagree": 1}}, "PBE0-D3(BJ) against ωB97M-V": {"on_each_member's_sign": {"agree": 3, "disagree": 0}, "on_each_pair's_order": {"agree": 2, "disagree": 0, "too_close_to_tell": 1}, "mean_difference": -0.267, "mean_absolute_difference_as_percent_of_the_mean_size": 3.7, "mean_absolute_difference_in_changes_between_members_as_percent_of_their_mean_size": 47.5}, "r²SCAN-D4 against ωB97M-V": {"on_each_member's_sign": {"agree": 3, "disagree": 0}, "on_each_pair's_order": {"agree": 2, "disagree": 1}, "mean_difference": -0.317, "mean_absolute_difference_as_percent_of_the_mean_size": 4.4, "mean_absolute_difference_in_changes_between_members_as_percent_of_their_mean_size": 70.0}, "B2GP-PLYP-D3(BJ) against ωB97M-V": {"on_each_member's_sign": {"agree": 3, "disagree": 0}, "on_each_pair's_order": {"agree": 2, "disagree": 1}, "mean_difference": -0.117, "mean_absolute_difference_as_percent_of_the_mean_size": 1.6, "mean_absolute_difference_in_changes_between_members_as_percent_of_their_mean_size": 55.0}}}, {"quantity": "the adiabatic electron affinity, in eV", "methods_and_checks": ["Single points in PySCF, in a triple-zeta basis with diffuse functions (quadruple zeta for CCSD(T)), on ωB97X-D3(BJ) structures, with a shared spin–orbit shift and, unless the value is vertical, zero-point energy. A member may never have been made. Each ion has the lowest form that any start reached. Other isomers weren't searched for, and may lie lower. The check that follows covers only the members that are marked as within it. On 36 measured adiabatic electron affinities of transition metals' compounds (mostly oxides and carbonyls, with only two halides), ωB97M-V is off by a mean of 0.20 eV (9.8%), which passes the limit of 12% that was set beforehand, as do its trends."], "members": [{"member": "YCp3", "note": "YCp3⁻ holds its electron so weakly that more diffuse functions might bind it markedly more.", "ωB97M-V": 0.25, "PBE0-D3(BJ)": 0.35, "r²SCAN-D4": 0.48, "B2GP-PLYP-D3(BJ)": 0.32}, {"member": "YCp2H", "ωB97M-V": 0.15, "PBE0-D3(BJ)": 0.34, "r²SCAN-D4": 0.44, "B2GP-PLYP-D3(BJ)": 0.25}, {"member": "YH3", "ωB97M-V": 0.72, "PBE0-D3(BJ)": 0.9, "r²SCAN-D4": 0.97, "B2GP-PLYP-D3(BJ)": 0.84, "CCSD(T)": 0.89}], "agreement": {"margin": 0.05, "all methods": {"on_each_member's_sign": {"agree": 3, "disagree": 0}, "on_each_pair's_order": {"agree": 2, "disagree": 0, "too_close_to_tell": 1}}, "PBE0-D3(BJ) against ωB97M-V": {"on_each_member's_sign": {"agree": 3, "disagree": 0}, "on_each_pair's_order": {"agree": 2, "disagree": 0, "too_close_to_tell": 1}, "mean_difference": 0.157, "mean_absolute_difference_as_percent_of_the_mean_size": 42.0, "mean_absolute_difference_in_changes_between_members_as_percent_of_their_mean_size": 15.8}, "r²SCAN-D4 against ωB97M-V": {"on_each_member's_sign": {"agree": 3, "disagree": 0}, "on_each_pair's_order": {"agree": 2, "disagree": 0, "too_close_to_tell": 1}, "mean_difference": 0.257, "mean_absolute_difference_as_percent_of_the_mean_size": 68.8, "mean_absolute_difference_in_changes_between_members_as_percent_of_their_mean_size": 10.5}, "B2GP-PLYP-D3(BJ) against ωB97M-V": {"on_each_member's_sign": {"agree": 3, "disagree": 0}, "on_each_pair's_order": {"agree": 3, "disagree": 0}, "mean_difference": 0.0967, "mean_absolute_difference_as_percent_of_the_mean_size": 25.9, "mean_absolute_difference_in_changes_between_members_as_percent_of_their_mean_size": 8.8}}}, {"quantity": "the peak of the total cross section for ionisation by electrons, in Å²", "methods_and_checks": ["The binary-encounter-Bethe (BEB) model, on PySCF's Hartree–Fock orbitals with its threshold moved to DFT's ionisation energy, or on G₀W₀'s levels from ωB97X-D3(BJ). Both have core potentials beyond Ne. On 1 measured peak cross section of a transition metal's compound, BEB on Hartree–Fock's levels is off by 0.30 Å² (2.0%), but that is too few to judge."], "members": [{"member": "YCp3", "BEB on Hartree–Fock's levels": 36.7, "BEB on G₀W₀'s levels": 41.9}, {"member": "YCp2H", "BEB on Hartree–Fock's levels": 26.2, "BEB on G₀W₀'s levels": 29.4}, {"member": "YH3", "BEB on Hartree–Fock's levels": 6.95, "BEB on G₀W₀'s levels": 7.14}], "agreement": {"BEB on G₀W₀'s levels against BEB on Hartree–Fock's levels": {"on_each_member's_sign": {"agree": 3, "disagree": 0}, "on_each_pair's_order": {"agree": 3, "disagree": 0}, "mean_difference": 2.86, "mean_absolute_difference_as_percent_of_the_mean_size": 12.3, "mean_absolute_difference_in_changes_between_members_as_percent_of_their_mean_size": 16.8}}}, {"quantity": "the mean static electronic polarisability, in Å³", "methods_and_checks": ["ωB97M-V without its VV10 term, in PySCF, with all electrons in x2c-TZVPPall and diffuse functions. The polarisability is the electronic part alone, from the dipole in small static fields. The check that follows covers only the members that are marked as within it. On 16 measured polarisabilities (of hydrides, halides, three metallocenes and OsO4), ωB97M-V is off by a mean of 0.31 Å³ (3.6%), which passes the limit of 6% that was set beforehand, as do its trends."], "members": [{"member": "YCp3", "ωB97M-V": 27.9}, {"member": "YCp2H", "ωB97M-V": 21.3}, {"member": "YH3", "ωB97M-V": 7.7}]}]}